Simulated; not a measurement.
{"formula": "MnOF3", "space_group": "C2/c", "property": "phonon spectrum", "method": {"name": "harmonic phonons by finite displacements in r²SCAN+U+rVV10", "program": "Our DFT code for the forces and phonopy 4.13 for the interpolation, with our own scripts for the force constants and sums", "known_error": "In our tests of r²SCAN, 11 of 136 crystals with a measured structure had an imaginary mode, and in 7 crystals whose lowest mode was at 20i to 73i cm⁻¹, VASP's lay within 9 cm⁻¹ of it."}, "notes": ["The force constants are from frozen waves at 6 distinct wavevectors, on a superlattice that is at least 11 Å across.", "The zone's boundary is listed only where a wave doubles the cell.", "The dispersion's lines are in the reciprocal axes of the conventional cell, and run from Γ up to the wave that doubles the primitive cell. A point with * is interpolated, which is least sure for the lowest branches, and can make a real mode imaginary. Without the LO–TO splitting, its longitudinal modes may be too low at ζ = 0, and any interpolated point is less sure.", "A negative frequency is an imaginary one.", "Wavevectors q are in the reciprocal axes of the conventional cell. After ≡ comes the shortest equivalent one.", "The remaining notes are on the crystal's structure and ground state.", "In our tests on five chlorides and bromides, the gap in r²SCAN with a U was up to 1.5 eV too narrow. We have tested no fluoride, whose gap may be several eV too narrow.", "r²SCAN+U+rVV10 can choose the wrong magnetic order, or give one to a crystal that really has none."], "caution": "Some of these results are doubtful; see the notes after them.", "values": {"has_imaginary_modes": true, "most_imaginary_frequency_cm-1": -70, "most_imaginary_at": "Γ", "highest_frequency_cm-1": 1605, "optical_frequencies_at_gamma_cm-1": [-70, -59, -26, 52, 62, 62, 64, 77, 81, 82, 83, 87, 97, 105, 109, 110, 117, 127, 165, 174, 184, 185, 192, 195, 197, 201, 224, 238, 260, 262, 265, 278, 295, 296, 307, 308, 309, 346, 351, 379, 382, 388, 394, 445, 446, 526, 538, 559, 562, 587, 597, 597, 619, 655, 679, 1598, 1603], "frequencies_at_zone_boundary_cm-1": {"q = (1, 0, 0) ≡ (0, 1, 0)": [-69, -54, -25, -15, 35, 38, 38, 41, 44, 74, 80, 82, 84, 89, 94, 94, 100, 102, 116, 117, 125, 159, 172, 180, 183, 195, 196, 201, 201, 233, 238, 253, 267, 274, 285, 286, 300, 306, 309, 310, 346, 351, 382, 384, 387, 391, 443, 449, 532, 536, 559, 561, 589, 599, 616, 624, 658, 678, 1598, 1605], "q = (1/2, 1/2, 0)": [-63, -56, -24, 31, 35, 40, 42, 48, 62, 64, 65, 76, 81, 87, 90, 91, 105, 106, 114, 122, 128, 173, 176, 179, 184, 185, 188, 201, 203, 237, 238, 250, 271, 275, 276, 292, 298, 301, 310, 312, 349, 349, 382, 384, 388, 391, 446, 447, 530, 534, 560, 560, 583, 600, 614, 615, 675, 682, 1600, 1604], "q = (1/2, 1/2, 1/2)": [0, 34, 45, 50, 57, 63, 65, 66, 74, 77, 84, 86, 93, 94, 99, 113, 127, 143, 146, 158, 158, 160, 162, 170, 175, 191, 192, 197, 206, 238, 246, 252, 267, 269, 278, 285, 289, 294, 300, 301, 308, 316, 410, 419, 428, 446, 459, 462, 538, 538, 554, 561, 572, 576, 611, 635, 656, 693, 1600, 1601], "q = (0, 0, 1/2)": [22, 22, 36, 36, 57, 57, 63, 63, 78, 78, 94, 94, 96, 96, 101, 101, 133, 133, 151, 151, 158, 158, 171, 171, 186, 186, 192, 192, 227, 227, 253, 253, 264, 264, 276, 276, 291, 291, 306, 306, 312, 312, 412, 412, 446, 446, 457, 457, 537, 537, 557, 557, 575, 575, 629, 629, 675, 675, 1600, 1600], "q = (1, 0, 1/2) ≡ (0, 1, 1/2)": [35, 35, 46, 46, 55, 55, 65, 65, 75, 75, 84, 84, 96, 96, 113, 113, 124, 124, 151, 151, 158, 158, 171, 171, 186, 186, 193, 193, 228, 228, 252, 252, 263, 263, 281, 281, 291, 291, 303, 303, 311, 311, 415, 415, 435, 435, 462, 462, 538, 538, 557, 557, 577, 577, 624, 624, 670, 670, 1600, 1600]}, "dispersion_cm-1": {"(ζ, 0, 0)": {"ζ = 0": [-70, -59, -26, 0, 0, 0, 52, 61, 62, 64, 77, 81, 82, 83, 87, 97, 105, 109, 110, 117, 127, 165, 174, 184, 185, 192, 195, 197, 201, 224, 238, 260, 262, 265, 278, 295, 296, 307, 308, 309, 346, 351, 379, 382, 388, 394, 445, 446, 526, 538, 559, 562, 587, 597, 597, 619, 655, 679, 1598, 1603], "ζ = 1/2*": [-60, -60, -26, -16, 21, 41, 44, 52, 54, 67, 69, 79, 86, 87, 87, 97, 103, 107, 111, 125, 126, 173, 177, 179, 184, 185, 187, 201, 202, 238, 241, 245, 271, 275, 278, 290, 297, 302, 308, 314, 349, 350, 382, 383, 388, 390, 446, 447, 530, 534, 560, 560, 582, 600, 614, 615, 676, 680, 1600, 1604], "ζ = 1": [-69, -54, -25, -15, 35, 38, 38, 41, 44, 74, 80, 82, 84, 89, 94, 94, 100, 102, 116, 117, 125, 159, 172, 180, 183, 195, 196, 201, 201, 233, 238, 253, 267, 274, 285, 286, 300, 306, 309, 310, 346, 351, 382, 384, 387, 391, 443, 449, 532, 536, 559, 561, 589, 599, 616, 624, 658, 678, 1598, 1605]}, "(0, ζ, 0)": {"ζ = 0": [-70, -59, -26, 0, 0, 0, 52, 61, 62, 64, 77, 81, 82, 83, 87, 97, 105, 109, 110, 117, 127, 165, 174, 184, 185, 192, 195, 197, 201, 224, 238, 260, 262, 265, 278, 295, 296, 307, 308, 309, 346, 351, 379, 382, 388, 394, 445, 446, 526, 538, 559, 562, 587, 597, 597, 619, 655, 679, 1598, 1603], "ζ = 1/3*": [-70, -57, -25, -14, 15, 19, 44, 48, 63, 72, 72, 82, 84, 86, 88, 97, 103, 108, 113, 116, 127, 163, 173, 183, 184, 193, 195, 199, 201, 226, 238, 260, 262, 268, 278, 294, 297, 307, 307, 310, 346, 351, 380, 382, 388, 393, 444, 448, 527, 538, 559, 562, 589, 598, 602, 618, 656, 679, 1598, 1604], "ζ = 1/2*": [-70, -55, -24, -17, 22, 22, 43, 46, 58, 73, 73, 82, 82, 87, 91, 97, 102, 106, 114, 116, 127, 162, 173, 181, 184, 194, 195, 200, 201, 228, 238, 258, 263, 273, 277, 293, 299, 306, 308, 310, 346, 351, 381, 382, 388, 393, 443, 448, 528, 537, 559, 562, 589, 598, 609, 618, 657, 679, 1598, 1604], "ζ = 1": [-69, -54, -25, -15, 35, 38, 38, 41, 44, 74, 80, 82, 84, 89, 94, 94, 100, 102, 116, 117, 125, 159, 172, 180, 183, 195, 196, 201, 201, 233, 238, 253, 267, 274, 285, 286, 300, 306, 309, 310, 346, 351, 382, 384, 387, 391, 443, 449, 532, 536, 559, 561, 589, 599, 616, 624, 658, 678, 1598, 1605]}, "(0, 0, ζ)": {"ζ = 0": [-70, -59, -26, 0, 0, 0, 52, 61, 62, 64, 77, 81, 82, 83, 87, 97, 105, 109, 110, 117, 127, 165, 174, 184, 185, 192, 195, 197, 201, 224, 238, 260, 262, 265, 278, 295, 296, 307, 308, 309, 346, 351, 379, 382, 388, 394, 445, 446, 526, 538, 559, 562, 587, 597, 597, 619, 655, 679, 1598, 1603], "ζ = 1/4*": [-17, 9, 31, 38, 44, 53, 61, 63, 69, 75, 81, 84, 94, 96, 101, 102, 108, 114, 114, 128, 133, 166, 174, 176, 179, 180, 187, 215, 219, 223, 244, 254, 261, 273, 278, 291, 293, 297, 302, 313, 320, 330, 393, 406, 409, 425, 453, 454, 532, 538, 558, 560, 579, 586, 610, 627, 660, 682, 1598, 1602], "ζ = 1/2": [22, 22, 36, 36, 57, 57, 63, 63, 78, 78, 94, 94, 96, 96, 101, 101, 133, 133, 151, 151, 158, 158, 171, 171, 186, 186, 192, 192, 227, 227, 253, 253, 264, 264, 276, 276, 291, 291, 306, 306, 312, 312, 412, 412, 446, 446, 457, 457, 537, 537, 557, 557, 575, 575, 629, 629, 675, 675, 1600, 1600]}}, "density_of_states": {"bin_width_cm-1": 100, "percent_of_modes": [22, 21, 17, 10, 7, 10, 7, 0, 0, 0, 0, 0, 0, 0, 0, 2, 2], "percent_imaginary": 2.6}, "mean_frequency_cm-1": null, "zero_point_energy_meV_per_atom": null, "vibrational_entropy_J_per_K_mol_atoms": null, "isochoric_heat_capacity_J_per_K_mol_atoms": null}, "structure": {"cell": {"a": 7.679, "b": 12.746, "c": 5.547, "beta": 98.06}, "sites": [["Mn", "4e", 0, 0.1628, 0.25], ["Mn", "4e", 0, 0.8117, 0.25], ["O", "8f", 0.0745, 0.4903, 0.0435], ["F", "8f", 0.0656, 0.2783, 0.5179], ["F", "8f", 0.099, 0.0889, 0.5623], ["F", "8f", 0.1947, 0.1614, 0.103]], "relaxed_in": "r²SCAN+U+rVV10 (U = 1.7 eV on Mn)", "starting_structure": "a calculated one from the Alexandria database"}, "ground_state": {"method": "r²SCAN+U+rVV10", "program": "our DFT code", "energy_above_hull_meV_per_atom": 152, "magnetic_order": "antiferromagnetic", "kind_of_order_is_decided_in_this_method": false}, "notes_on_the_results": {"notes": ["No Born charges could be had, so the LO–TO splitting is left out near Γ, and the top of each band of modes may be too low. So may the highest frequency, and any gap between the bands may be too wide or not be real.", "There are imaginary modes at 3 of the 6 wavevectors that were calculated. The lowest calculated mode is 70i cm⁻¹ at Γ. It has 69% of its kinetic energy on F and 31% on Mn. F moves furthest. So the crystal would distort at 0 K, unless zero-point motion prevents it. Heat can make such a structure stable, which harmonic phonons can't show.", "The sums over the modes don't count as values, since they need every mode to be real. With every imaginary mode, which is 2.6% of all, taken as a real one of the same size, the sums over the zone give a mean frequency of 308 cm⁻¹, a zero-point energy of 57.3 meV per atom, and at 298 K an entropy of 28.6 and a heat capacity of 20.3 J/(K·mol of atoms). The lowest gap in the spectrum runs from 351 to 378 cm⁻¹.", "The forces are those of its calculated antiferromagnetic order at 0 K.", "The remaining notes are on the crystal's structure and ground state.", "The crystal holds O₂ or O₃ units that are hardly reduced. They gain from oxygen's fitted energy without having reacted, so it looks more stable than it is.", "The magnetic order is undecided, since the lowest states are too close to rank with confidence."]}, "run_times": {"this_property": ["Our DFT code, r²SCAN+U+rVV10 single point, 141 runs (spin-polarised): from 42 s (40 atoms, 96 k-points) to 3.0 min (80 atoms, 48 k-points) on 16 vCPUs, summing to 4.6 h.", "Our DFT code, PBEsol+U single point, 3 runs (40 atoms, spin-polarised): from 10 s (24 k-points) to 34 s (64 k-points) on 16 vCPUs (AMD EPYC), summing to 55 s.", "Our DFT code, PBEsol+U search for the lowest filling of the orbitals (40 atoms, 6 k-points, spin-polarised, light settings): 59 s on 4 vCPUs (AMD EPYC).", "Our DFT code, PBEsol+U relaxation, unconverged (40 atoms, 40 k-points, spin-polarised, 30 steps): 3.3 min on 16 vCPUs (AMD EPYC).", "Our DFT code, PBEsol+U relaxation, 2 runs (40 atoms, spin-polarised, 2 steps): 23 s (36 k-points) and 46 s (48 k-points) on 16 vCPUs (AMD EPYC).", "Our DFT code, PBEsol+U single point with band energies, 2 runs (40 atoms, 48 k-points, spin-polarised): 52 s (bands at 25 k-points) and 1.7 min (bands at 93 k-points) on 16 vCPUs (AMD EPYC).", "phonopy, phonon spectrum and thermal properties from given force constants (20 atoms): 2 s on 4 vCPUs (Intel Xeon).", "phonopy, phonon density of states from given force constants (20 atoms): 2 s on 4 vCPUs (Intel Xeon).", "phonopy, phonon dispersion from given force constants (20 atoms): 1 s on 4 vCPUs (Intel Xeon).", "Together these used 75 vCPU-hours."]}}